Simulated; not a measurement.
{"material": "amorphous B₇₅Si₂₅ at 2.494 g/cm³", "family": "covalent amorphous films", "design": {"base": "B", "second": "Si", "second_percent": 25, "third": null, "third_percent": 0, "fourth": null, "fourth_percent": 0, "packing": 104}, "nominal_atomic_percent": {"B": 75.0, "Si": 25.0}, "method": "One cell of this glass, which learned potentials quenched from the melt and DFT then relaxed. One cell's values scatter about the glass's. Springs hindered gas molecules from forming while it was hot, and where there is Si they also hinder any O from bonding to C or H. The density is an input. So fast a quench leaves far more dangling bonds than a real film has, and the composition may really crystallise or unmix. VASP then calculated the cells in r²SCAN+rVV10 at one k-point, without spin. A cell counts as relaxed if no force is over 0.15 eV/Å. A learned potential proposes how the ions follow a strain or a field, and directions in which it slides are pinned. That can leave one cell's modulus a fifth too high. The moduli are Voigt's averages, an upper bound. Neighbours are counted within 0.4 Å of the sum of their covalent radii but not across four-membered rings, and their means are over the atoms other than hydrogen. The mean bond length averages each kind of bond's median, and leaves out bonds to hydrogen. The formation energy is from the elements' crystals and molecules, whose runs had their own cutoff and k-meshes, with no correction. The electrons' responses are plain r²SCAN's. The spectrum is of independent electrons on a finer mesh, with the empty bands raised by HSE06's shift. The index is at 633 nm, from ε∞ in a finite field, with that spectrum's dispersion. A defect's absorption can pull a cell's index below √ε∞.", "check_against_measurements": {"summary": "Against measurements on deposited films, at their measured densities, this method's mean error, and its root-mean-square error in a change, were: Young's modulus 15% high and 31% (9 cases, and 4 with no value); index 31% high and 76% (10 cases, and 7 with no value); dielectric constant κ 4% low and 23% (13 cases, and 1 with no value). Over amorphous materials of all sorts, they were 1% high and 2% for 50 bond lengths, and 1% high and 13% for 53 coordination numbers. The index did no better than predicting no change. No formation energy or thermal conductivity was compared.", "properties": {"Young's modulus": {"bar": "missed, with an error in a change of 31%, against a bar of 22% and 143% for predicting no change", "least_change_taken_as_resolved": "37%"}, "dielectric constant κ": {"bar": "missed, with an error in a change of 23%, against a bar of 15% and 40% for predicting no change", "least_change_taken_as_resolved": "27%"}, "mean bond length": {"bar": "missed, with an error in a change of 2.7% among films, against a bar of 2% and 22% for predicting no change", "least_change_taken_as_resolved": "4%"}, "mean coordination number": {"bar": "missed, with an error in a change of 13% (15% among films), against a bar of 10% and 69% for predicting no change", "least_change_taken_as_resolved": "17%"}}, "failed": {"refractive index": "an error in a change of 76%, against a bar of 3.5% and 18% for predicting no change"}}, "atoms_in_the_cell": {"B": 76, "Si": 25}, "density_g_per_cm3": 2.494, "youngs_modulus_gpa": 258.994, "mean_coordination": 5.426, "mean_bond_length_angstrom": 1.9, "formation_energy_ev_per_atom": 0.236, "pressure_gpa": -2.081, "bulk_modulus_gpa": 141.373, "shear_modulus_gpa": 108.396, "failures": [], "structure_from_the_learned_potential": {"cubic_cell_side_angstrom": 10.048, "positions_angstrom": {"B": [[8.039, 3.763, 2.38], [8.537, 4.239, 0.775], [1.399, 6.858, 8.127], [2.753, 7.056, 0.773], [0.931, 8.431, 8.676], [4.453, 7.155, 1.218], [9.096, 10.044, 6.864], [4.927, 6.558, 4.602], [2.642, 4.45, 9.484], [9.673, 3.404, 1.839], [8.136, 7.726, 8.445], [8.761, 4.771, 5.214], [6.886, 3.595, 0.992], [5.134, 1.422, 6.729], [6.797, 8.173, 2.79], [5.511, 6.234, 0.044], [8.975, 1.85, 9.062], [0.734, 2.914, 6.826], [6.545, 1.954, 0.522], [4.272, 0.658, 4.046], [7.797, 3.028, 9.587], [7.375, 0.476, 1.127], [3.492, 4.078, 0.994], [2.254, 5.358, 0.993], [5.443, 4.475, 0.622], [0.194, 9.303, 5.812], [4.257, 3.674, 9.54], [8.227, 0.705, 2.858], [7.804, 9.032, 7.4], [1.264, 3.505, 5.379], [9.378, 3.175, 4.798], [3.444, 5.992, 2.107], [5.485, 4.825, 8.915], [0.635, 9.64, 7.482], [8.403, 8.878, 5.768], [2.794, 1.153, 4.862], [5.665, 0.833, 5.077], [4.649, 6.249, 8.3], [0.758, 2.021, 1.429], [2.831, 2.898, 5.125], [4.067, 7.262, 9.595], [4.085, 0.405, 5.788], [5.469, 8.063, 3.705], [3.853, 4.728, 8.191], [8.926, 9.735, 1.6], [8.971, 2.353, 3.235], [0.915, 6.549, 6.469], [1.544, 8.235, 6.934], [4.43, 3.626, 4.321], [4.527, 5.224, 3.528], [3.542, 2.231, 3.671], [4.148, 9.217, 3.228], [0.391, 0.296, 1.01], [6.027, 6.276, 3.257], [5.294, 2.097, 3.797], [8.462, 6.124, 7.865], [7.945, 3.457, 6.086], [5.151, 8.527, 1.934], [0.127, 5.691, 7.769], [6.67, 8.987, 1.247], [7.649, 7.373, 6.759], [9.232, 5.955, 6.33], [9.054, 0.236, 9.851], [9.718, 3.082, 0.026], [9.983, 0.776, 2.673], [9.778, 7.031, 8.945], [3.238, 1.685, 6.574], [5.137, 5.679, 1.844], [0.462, 1.476, 9.758], [0.317, 4.484, 4.387], [8.225, 8.14, 1.788], [2.81, 6.184, 8.908], [3.928, 7.954, 4.55], [9.267, 9.15, 8.567], [7.484, 1.134, 9.464], [3.201, 6.385, 3.943]], "Si": [[1.8, 8.913, 0.442], [5.556, 6.911, 6.537], [3.519, 8.689, 6.474], [9.338, 6.873, 2.917], [7.228, 9.686, 4.378], [1.841, 5.517, 5.105], [9.015, 6.278, 0.584], [4.393, 9.054, 8.708], [7.021, 7.52, 10.036], [0.854, 3.96, 8.634], [4.68, 1.719, 9.916], [3.69, 0.029, 1.209], [6.302, 0.258, 8.041], [0.693, 5.036, 2.28], [9.745, 7.489, 5.1], [7.337, 4.359, 8.082], [1.586, 1.368, 7.883], [6.797, 2.135, 2.524], [2.772, 2.365, 1.85], [6.16, 2.819, 5.55], [9.022, 1.99, 7.04], [1.119, 0.089, 4.238], [7.734, 5.318, 3.616], [2.337, 8.24, 3.21], [4.132, 3.522, 6.576]]}}, "structure_relaxed_by_dft": {"cubic_cell_side_angstrom": 10.048, "positions_angstrom": {"B": [[8.013, 3.739, 2.351], [8.517, 4.173, 0.72], [1.43, 6.896, 8.092], [2.742, 6.962, 0.704], [0.938, 8.435, 8.674], [4.43, 7.156, 1.225], [9.121, 10.032, 6.836], [4.955, 6.561, 4.618], [2.636, 4.573, 9.519], [9.645, 3.385, 1.822], [8.156, 7.733, 8.459], [8.743, 4.753, 5.222], [6.863, 3.572, 0.96], [5.127, 1.432, 6.755], [6.754, 8.071, 2.714], [5.504, 6.261, 0.038], [8.977, 1.843, 9.059], [0.912, 2.955, 6.939], [6.468, 1.908, 0.474], [4.258, 0.69, 4.053], [7.783, 3.014, 9.558], [7.33, 0.476, 1.127], [3.456, 4.072, 0.976], [2.245, 5.325, 1.15], [5.444, 4.498, 0.619], [0.202, 9.267, 5.791], [4.245, 3.712, 9.542], [8.194, 0.687, 2.842], [7.824, 9.029, 7.406], [1.26, 3.501, 5.419], [9.242, 3.172, 4.713], [3.455, 6.026, 2.138], [5.49, 4.845, 8.901], [0.655, 9.606, 7.471], [8.419, 8.875, 5.75], [2.773, 1.194, 4.86], [5.652, 0.847, 5.105], [4.671, 6.285, 8.284], [0.745, 2.004, 1.431], [2.873, 2.957, 5.137], [4.064, 7.303, 9.592], [4.058, 0.43, 5.807], [5.471, 8.102, 3.707], [3.851, 4.775, 8.202], [8.879, 9.723, 1.565], [8.892, 2.333, 3.199], [0.935, 6.542, 6.442], [1.55, 8.226, 6.912], [4.459, 3.659, 4.307], [4.587, 5.254, 3.504], [3.552, 2.259, 3.653], [4.154, 9.24, 3.265], [0.371, 0.275, 1.026], [6.062, 6.31, 3.257], [5.306, 2.113, 3.81], [8.469, 6.136, 7.872], [8.001, 3.425, 6.129], [5.109, 8.539, 1.936], [0.152, 5.697, 7.774], [6.627, 9.002, 1.232], [7.676, 7.357, 6.754], [9.252, 5.928, 6.329], [9.06, 0.233, 9.838], [9.762, 3.077, 0.023], [9.959, 0.786, 2.675], [9.81, 7.028, 8.927], [3.215, 1.735, 6.57], [5.165, 5.709, 1.838], [0.433, 1.46, 9.77], [0.319, 4.404, 4.402], [8.222, 8.106, 1.739], [2.9, 6.262, 8.777], [3.948, 7.958, 4.588], [9.285, 9.147, 8.555], [7.506, 1.139, 9.462], [3.246, 6.394, 3.954]], "Si": [[1.747, 8.864, 0.506], [5.565, 6.918, 6.543], [3.531, 8.705, 6.503], [9.307, 6.854, 2.908], [7.179, 9.645, 4.354], [1.851, 5.508, 5.068], [9.027, 6.238, 0.554], [4.377, 9.193, 8.812], [7.0, 7.544, 10.018], [0.905, 4.034, 8.682], [4.553, 1.697, 9.884], [3.686, 9.989, 1.26], [6.319, 0.267, 8.052], [0.689, 4.97, 2.358], [9.718, 7.46, 5.093], [7.346, 4.36, 8.08], [1.572, 1.291, 7.978], [6.756, 2.113, 2.468], [2.747, 2.362, 1.825], [6.19, 2.811, 5.57], [9.136, 1.945, 7.046], [1.118, 0.095, 4.225], [7.732, 5.291, 3.611], [2.36, 8.284, 3.222], [4.172, 3.532, 6.625]]}}, "run_times": ["melt and quenches on learned NEPs in LAMMPS, and an anneal on PET-MAD-S 1.6, 6 runs (99 to 101 atoms): 3,809 to 3,945 s each on 4 vCPUs (AMD EPYC).", "r²SCAN+rVV10 relaxation in VASP, 6 runs (99 to 101 atoms): 319 to 648 s each on 16 vCPUs (AMD EPYC, Intel Xeon).", "r²SCAN response to a field in VASP, with no result, 3 runs: 23 to 42 s each on 16 vCPUs (AMD EPYC, Intel Xeon).", "r²SCAN+rVV10 elastic constants in VASP, 6 runs (99 to 101 atoms): 458 to 704 s each on 16 vCPUs (AMD EPYC, Intel Xeon).", "HSE06 levels in VASP, 4 runs (99 to 101 atoms): 33 to 59 s each on 16 vCPUs (AMD EPYC, Intel Xeon).", "r²SCAN optical spectrum in VASP, 4 runs (99 to 101 atoms): 170 to 218 s each on 16 vCPUs (AMD EPYC, Intel Xeon).", "r²SCAN response to a field in VASP (101 atoms): 528 s on 16 vCPUs (Intel Xeon).", "r²SCAN+rVV10 force constants in VASP (101 atoms): 276 s on 16 vCPUs (Intel Xeon)."]}